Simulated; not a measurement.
{"series": "Ions by the loss of Cl from PbClₙ, in the gas", "what_changes": "the number of Cl ligands, n", "about": "These values are gathered from the members' own records, and the series may have further members that aren't given here. A pair of members is compared in the methods that have both. The methods disagree on it if two put it in opposite orders, each by more than any stated margin, and it's otherwise too close to tell if one is within that margin. Signs are counted likewise. A percentage is null where the mean size is within the margin. Agreement between methods doesn't show that they're right.", "quantities": [{"quantity": "the threshold at 0 K of dissociative attachment, with the electron on what is lost, in eV", "methods_and_checks": ["A threshold is the least energy that an electron has to bring for the parts at rest, with no barrier or resonance calculated, and a negative one means that the step gives out energy. Single points in PySCF, in a triple-zeta basis with diffuse functions (quadruple zeta for CCSD(T)), on ωB97X-D3(BJ) structures, with a shared spin–orbit shift and, unless the value is vertical, zero-point energy. A member may never have been made. Each ion has the lowest form that any start reached. Other isomers weren't searched for, and may lie lower. Thresholds of attachment aren't checked against measurements."], "members": [{"member": "e⁻ + PbCl → Pb + Cl⁻", "note": "One determinant may give only part of the spin–orbit lowering of the free Pb, so thresholds that produce it may be too high.", "ωB97M-V": -0.29, "PBE0-D3(BJ)": -0.21, "r²SCAN-D4": -0.21, "B2GP-PLYP-D3(BJ)": -0.22, "CCSD(T)": -0.3}, {"member": "e⁻ + PbCl2 → PbCl + Cl⁻", "ωB97M-V": -0.22, "PBE0-D3(BJ)": -0.12, "r²SCAN-D4": -0.12, "B2GP-PLYP-D3(BJ)": -0.13, "CCSD(T)": -0.16}, {"member": "e⁻ + PbCl3 → PbCl2 + Cl⁻", "ωB97M-V": -2.51, "PBE0-D3(BJ)": -2.34, "r²SCAN-D4": -2.29, "B2GP-PLYP-D3(BJ)": -2.52, "CCSD(T)": -2.55}, {"member": "e⁻ + PbCl4 → PbCl3 + Cl⁻", "ωB97M-V": -1.0, "PBE0-D3(BJ)": -1.04, "r²SCAN-D4": -1.14, "B2GP-PLYP-D3(BJ)": -1.06, "CCSD(T)": -0.95}], "agreement": {"margin": 0.05, "all methods": {"on_each_member's_sign": {"agree": 4, "disagree": 0}, "on_each_pair's_order": {"agree": 6, "disagree": 0}}, "PBE0-D3(BJ) against ωB97M-V": {"on_each_member's_sign": {"agree": 4, "disagree": 0}, "on_each_pair's_order": {"agree": 6, "disagree": 0}, "mean_difference": 0.0775, "mean_absolute_difference_as_percent_of_the_mean_size": 9.7, "mean_absolute_difference_in_changes_between_members_as_percent_of_their_mean_size": 8.6}, "r²SCAN-D4 against ωB97M-V": {"on_each_member's_sign": {"agree": 4, "disagree": 0}, "on_each_pair's_order": {"agree": 6, "disagree": 0}, "mean_difference": 0.065, "mean_absolute_difference_as_percent_of_the_mean_size": 13.4, "mean_absolute_difference_in_changes_between_members_as_percent_of_their_mean_size": 14.5}, "B2GP-PLYP-D3(BJ) against ωB97M-V": {"on_each_member's_sign": {"agree": 4, "disagree": 0}, "on_each_pair's_order": {"agree": 6, "disagree": 0}, "mean_difference": 0.0225, "mean_absolute_difference_as_percent_of_the_mean_size": 5.7, "mean_absolute_difference_in_changes_between_members_as_percent_of_their_mean_size": 7.0}, "CCSD(T) against ωB97M-V": {"on_each_member's_sign": {"agree": 4, "disagree": 0}, "on_each_pair's_order": {"agree": 6, "disagree": 0}, "mean_difference": 0.015, "mean_absolute_difference_as_percent_of_the_mean_size": 4.0, "mean_absolute_difference_in_changes_between_members_as_percent_of_their_mean_size": 4.7}}}, {"quantity": "the threshold at 0 K of dissociative ionisation, in eV", "methods_and_checks": ["A threshold is the least energy that an electron has to bring for the parts at rest, with no barrier or resonance calculated, and a negative one means that the step gives out energy. Single points in PySCF, in a triple-zeta basis with diffuse functions (quadruple zeta for CCSD(T)), on ωB97X-D3(BJ) structures, with a shared spin–orbit shift and, unless the value is vertical, zero-point energy. A member may never have been made. Each ion has the lowest form that any start reached. Other isomers weren't searched for, and may lie lower. The check that follows covers only the members that are marked as within it. On 16 measured thresholds of dissociative ionisation (of halomethanes, three hydrides and three carbonyls), ωB97M-V is off by a mean of 0.25 eV (2.1%), which passes the limit of 3% that was set beforehand, as do its trends."], "members": [{"member": "e⁻ + PbCl → Pb⁺ + Cl + 2 e⁻", "ωB97M-V": 10.22, "PBE0-D3(BJ)": 10.33, "r²SCAN-D4": 10.47, "B2GP-PLYP-D3(BJ)": 10.23, "CCSD(T)": 10.21}, {"member": "e⁻ + PbCl2 → PbCl⁺ + Cl + 2 e⁻", "ωB97M-V": 10.8, "PBE0-D3(BJ)": 10.83, "r²SCAN-D4": 10.93, "B2GP-PLYP-D3(BJ)": 10.77, "CCSD(T)": 10.77}, {"member": "e⁻ + PbCl3 → PbCl2⁺ + Cl + 2 e⁻", "ωB97M-V": 11.06, "PBE0-D3(BJ)": 11.03, "r²SCAN-D4": 11.11, "B2GP-PLYP-D3(BJ)": 10.94, "CCSD(T)": 11.01}, {"member": "e⁻ + PbCl4 → PbCl3⁺ + Cl + 2 e⁻", "ωB97M-V": 11.81, "PBE0-D3(BJ)": 11.76, "r²SCAN-D4": 11.82, "B2GP-PLYP-D3(BJ)": 11.74, "CCSD(T)": 11.78}], "agreement": {"margin": 0.05, "all methods": {"on_each_member's_sign": {"agree": 4, "disagree": 0}, "on_each_pair's_order": {"agree": 6, "disagree": 0}}, "PBE0-D3(BJ) against ωB97M-V": {"on_each_member's_sign": {"agree": 4, "disagree": 0}, "on_each_pair's_order": {"agree": 6, "disagree": 0}, "mean_difference": 0.015, "mean_absolute_difference_as_percent_of_the_mean_size": 0.5, "mean_absolute_difference_in_changes_between_members_as_percent_of_their_mean_size": 10.7}, "r²SCAN-D4 against ωB97M-V": {"on_each_member's_sign": {"agree": 4, "disagree": 0}, "on_each_pair's_order": {"agree": 6, "disagree": 0}, "mean_difference": 0.11, "mean_absolute_difference_as_percent_of_the_mean_size": 1.0, "mean_absolute_difference_in_changes_between_members_as_percent_of_their_mean_size": 15.9}, "B2GP-PLYP-D3(BJ) against ωB97M-V": {"on_each_member's_sign": {"agree": 4, "disagree": 0}, "on_each_pair's_order": {"agree": 6, "disagree": 0}, "mean_difference": -0.0525, "mean_absolute_difference_as_percent_of_the_mean_size": 0.5, "mean_absolute_difference_in_changes_between_members_as_percent_of_their_mean_size": 8.5}, "CCSD(T) against ωB97M-V": {"on_each_member's_sign": {"agree": 4, "disagree": 0}, "on_each_pair's_order": {"agree": 6, "disagree": 0}, "mean_difference": -0.03, "mean_absolute_difference_as_percent_of_the_mean_size": 0.3, "mean_absolute_difference_in_changes_between_members_as_percent_of_their_mean_size": 2.4}}}, {"quantity": "the threshold at 0 K of dissociative attachment, with the electron on what remains, in eV", "methods_and_checks": ["A threshold is the least energy that an electron has to bring for the parts at rest, with no barrier or resonance calculated, and a negative one means that the step gives out energy. Single points in PySCF, in a triple-zeta basis with diffuse functions (quadruple zeta for CCSD(T)), on ωB97X-D3(BJ) structures, with a shared spin–orbit shift and, unless the value is vertical, zero-point energy. A member may never have been made. Each ion has the lowest form that any start reached. Other isomers weren't searched for, and may lie lower. Thresholds of attachment aren't checked against measurements."], "members": [{"member": "e⁻ + PbCl → Pb⁻ + Cl", "ωB97M-V": 2.88, "PBE0-D3(BJ)": 2.76, "r²SCAN-D4": 2.7, "B2GP-PLYP-D3(BJ)": 2.85, "CCSD(T)": 2.69}, {"member": "e⁻ + PbCl2 → PbCl⁻ + Cl", "ωB97M-V": 2.17, "PBE0-D3(BJ)": 2.15, "r²SCAN-D4": 2.14, "B2GP-PLYP-D3(BJ)": 2.19, "CCSD(T)": 2.12}, {"member": "e⁻ + PbCl3 → PbCl2⁻ + Cl", "ωB97M-V": -0.72, "PBE0-D3(BJ)": -0.58, "r²SCAN-D4": -0.52, "B2GP-PLYP-D3(BJ)": -0.76, "CCSD(T)": -0.79}, {"member": "e⁻ + PbCl4 → PbCl3⁻ + Cl", "ωB97M-V": -2.22, "PBE0-D3(BJ)": -2.18, "r²SCAN-D4": -2.21, "B2GP-PLYP-D3(BJ)": -2.41, "CCSD(T)": -2.29}], "agreement": {"margin": 0.05, "all methods": {"on_each_member's_sign": {"agree": 4, "disagree": 0}, "on_each_pair's_order": {"agree": 6, "disagree": 0}}, "PBE0-D3(BJ) against ωB97M-V": {"on_each_member's_sign": {"agree": 4, "disagree": 0}, "on_each_pair's_order": {"agree": 6, "disagree": 0}, "mean_difference": 0.01, "mean_absolute_difference_as_percent_of_the_mean_size": 4.0, "mean_absolute_difference_in_changes_between_members_as_percent_of_their_mean_size": 4.6}, "r²SCAN-D4 against ωB97M-V": {"on_each_member's_sign": {"agree": 4, "disagree": 0}, "on_each_pair's_order": {"agree": 6, "disagree": 0}, "mean_difference": 0.0, "mean_absolute_difference_as_percent_of_the_mean_size": 5.3, "mean_absolute_difference_in_changes_between_members_as_percent_of_their_mean_size": 6.5}, "B2GP-PLYP-D3(BJ) against ωB97M-V": {"on_each_member's_sign": {"agree": 4, "disagree": 0}, "on_each_pair's_order": {"agree": 6, "disagree": 0}, "mean_difference": -0.06, "mean_absolute_difference_as_percent_of_the_mean_size": 3.5, "mean_absolute_difference_in_changes_between_members_as_percent_of_their_mean_size": 3.5}, "CCSD(T) against ωB97M-V": {"on_each_member's_sign": {"agree": 4, "disagree": 0}, "on_each_pair's_order": {"agree": 6, "disagree": 0}, "mean_difference": -0.095, "mean_absolute_difference_as_percent_of_the_mean_size": 4.8, "mean_absolute_difference_in_changes_between_members_as_percent_of_their_mean_size": 2.3}}}]}